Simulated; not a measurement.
{"reaction": "SnF2(OH)2 → SnF(OH)2 + F", "what": "Loss of F from difluorodihydroxotin as a radical, in the gas", "ligands": {"OH": "hydroxo"}, "about": "Each species is calculated as one uncharged molecule in vacuum, in its lowest form found, whatever its form in a real solid, liquid or vapour. Molecules are chosen to fill series, and some have never been made.", "series": ["Loss of F from MF2(OH)2 as a radical, in the gas", "Loss of X from Sn(OH)2X2 as a radical, in the gas", "Loss of F from SnF2Z2 as a radical, in the gas", "Loss of F from SnFₙ(OH)₄₋ₙ as a radical, in the gas"], "method": {"program": "The DFT code, in Gaussian basis sets, with all electrons and scalar relativity (X2C).", "structures": "Shapes, conformers and spins were searched with the learned potential OrbMol-v2. The lowest few of each spin were then relaxed in PBE0-D3(BJ), which also gave the harmonic vibrations. That used x2c-TZVPPall on C and H, and the energies' basis on other atoms.", "energies": "Single points on those structures, each with a search for lower electronic states, in x2c-TZVPPall (quadruple zeta from K on) with added diffuse functions, and with no counterpoise correction. Open shells are unrestricted, and so is a singlet where that lowers it. Each species has the spin that is lowest in ωB97M-V, which is the main method. ωB97M(2) is a double hybrid.", "CCSD(T)": "On restricted Hartree–Fock orbitals, in x2c-TZVPPall, plus MP2's change on going to x2c-QZVPPall with added diffuse functions. Hf to Hg instead have cc-pwCVTZ-PP and cc-pwCVQZ-PP, with core potentials. The valence is correlated, with any shells just under it, and the rest is frozen. It isn't extrapolated to a complete basis.", "thermal_terms": "An ideal gas at 1 bar, of rigid rotors with PBE0-D3(BJ)'s unscaled harmonic vibrations. The entropy of modes under about 100 cm⁻¹ is damped by Grimme's formula. Only one conformer counts, so entropies and free energies of floppy molecules are rough. All the methods share these terms, and the spin–orbit shift.", "charges_and_bond_orders": "Intrinsic charges and spin populations come from the DFT code's own form of intrinsic atomic orbitals, and bond orders are Wiberg–Mayer indices in similar orbitals.", "spin_orbit_coupling": "Its shift is that of self-consistent two-component PBE0, in a triple-zeta basis with spin–orbit core potentials on heavy atoms. A light degenerate radical has its first-order lowering instead, and a free F, Cl or Br atom has its hydride's shift plus that lowering (an atom's from the DFT code's built-in PBE atom)."}, "check_against_measurements": "On 36 measured main-group bond enthalpies (nearly all to H, halogens or alkyls, and none of them to Ga or In), ωB97M-V is off by a mean of 10 kJ/mol (3.1%), and passes the marks that were set beforehand. Its changes between like molecules are 18% off, and 40 of the 40 clear ones have the right sign. The other methods' mean errors are PBE0-D3(BJ) 4.7% on 39, r²SCAN-D4 5.4% on 39, ωB97M(2) 3.3%, CCSD(T) 3.3% on 38. Cases that the two ωB97M functionals were probably fitted to don't count for those.", "check_of_the_search": "Of 139 random reactions that were searched again, with 2.5 times the effort and other random starts, 0 of 263 species and 2 of 32 saddles came out over 4 kJ/mol lower. The largest fall in a barrier was 41 kJ/mol (13%). The reaction enthalpies moved by a mean of 0.1 kJ/mol (0.04%). That leaves out 1 whose repeat hadn't ended.", "products_less_reactants": {"enthalpy_at_298_K_kJ_per_mol": {"ωB97M-V": 460.2, "PBE0-D3(BJ)": 445.5, "r²SCAN-D4": 451.8, "ωB97M(2)": 463.9, "CCSD(T)": 466.4}, "agreement": "The 5 values agree on its sign. They span 21 kJ/mol, or 5% of ωB97M-V's.", "its_parts_kJ_per_mol": {"ωB97M-V electronic energy": 466.6, "spin–orbit shift": -1.9, "PBE0-D3(BJ) zero-point energy": -7.9, "heating to 298 K": 3.4}, "PBE0-D3(BJ)_entropy_at_298_K_J_per_mol_K": 139, "ωB97M-V_Gibbs_energy_at_1_bar_kJ_per_mol": {"298 K": 419, "500 K": 390, "700 K": 362}, "D3(BJ)_dispersion's_part_of_PBE0's_value_kJ_per_mol": 1.7}, "the_broken_bond_in_PBE0-D3(BJ)": {"ligand": "F", "distances_Å": {"Sn–F": 1.901}, "bond_order": 0.61, "relaxed_force_constant_N_per_m": 396, "ligand's_intrinsic_charge_e": -0.59, "ligand's_Bader_charge_e": -0.72, "electronic_energy_to_part_the_unrelaxed_fragments_kJ_per_mol": 464, "their_relaxation_afterwards_kJ_per_mol": {"the rest": -13, "the ligand": 0}}, "ceilings_on_the_rate": {"method": "A rough ceiling, as no path was searched: the equilibrium constant, times the rate at which the two products would rejoin if every collision of hard spheres 5 Å across did so, and at most kT/h. A barrier to rejoining, a change of spin or the need to line up makes the real rate lower, perhaps by powers of ten. It's the forward rate alone, in the high-pressure limit, so a small molecule at a reactor's pressure can be far slower, and a surface far faster. The rates aren't checked against measurements, and an error of 10 kJ/mol changes one 8-fold at 300 °C. The methods share their entropies, whose error can be tenfold too, and isn't in the spread.", "200 °C": {"log10_of_the_rate_per_s": {"ωB97M-V": -33.6, "PBE0-D3(BJ)": -31.9, "r²SCAN-D4": -32.6, "ωB97M(2)": -34.0, "CCSD(T)": -34.2}, "spread_across_methods_in_powers_of_ten": 2.3, "in_ωB97M-V": {"set_by": "the products' parting", "ΔH_kJ_per_mol": 461, "log10_of_the_prefactor_of_exp(−ΔH/RT)_per_s": 17.3}}, "300 °C": {"log10_of_the_rate_per_s": {"ωB97M-V": -24.7, "PBE0-D3(BJ)": -23.4, "r²SCAN-D4": -24.0, "ωB97M(2)": -25.1, "CCSD(T)": -25.3}, "spread_across_methods_in_powers_of_ten": 1.9, "in_ωB97M-V": {"set_by": "the products' parting", "ΔH_kJ_per_mol": 461, "log10_of_the_prefactor_of_exp(−ΔH/RT)_per_s": 17.3}}, "400 °C": {"log10_of_the_rate_per_s": {"ωB97M-V": -18.5, "PBE0-D3(BJ)": -17.4, "r²SCAN-D4": -17.9, "ωB97M(2)": -18.8, "CCSD(T)": -19.0}, "spread_across_methods_in_powers_of_ten": 1.6, "in_ωB97M-V": {"set_by": "the products' parting", "ΔH_kJ_per_mol": 461, "log10_of_the_prefactor_of_exp(−ΔH/RT)_per_s": 17.2}}}, "species": [{"species": "SnF2(OH)2", "name": "difluorodihydroxotin", "formula": "H2F2O2Sn", "spin": "singlet", "starts_relaxed": {"by the learned potential": 32, "by DFT, until clearly higher": 4}, "in_PBE0-D3(BJ)": {"bonds_to_the_centre": [{"ligand": "F", "count": 2, "distances_Å": {"Sn–F": 1.901}, "bond_order": 0.61, "relaxed_force_constant_N_per_m": 396, "ligand's_intrinsic_charge_e": -0.59}, {"ligand": "OH", "count": 2, "distances_Å": {"Sn–O": 1.924}, "bond_order": 0.81, "relaxed_force_constant_N_per_m": 378, "ligand's_intrinsic_charge_e": -0.43}], "angles_degrees": {"F–Sn–F": [105], "F–Sn–O": [108, 112], "O–Sn–O": [111]}, "centre's_charge_e": {"intrinsic": 2.05, "Bader": 2.59}, "dipole_moment_D": 0.47, "highest_filled_level_eV": -10.07, "orbital_gap_eV": 7.48, "zero_point_energy_kJ_per_mol": 79.7, "entropy_at_298_K_J_per_mol_K": 369, "strongest_harmonic_infrared_bands_[cm⁻¹,km/mol]": [[183, 127], [646, 101], [684, 106], [905, 98], [3888, 215]], "atoms_Å": "Sn 0.000 0.000 0.000; F -0.554 1.640 0.784; F 1.729 -0.325 0.717; O -1.269 -1.359 0.496; H -1.779 -1.120 1.274; O 0.158 0.122 -1.914; H 1.041 0.372 -2.199"}}, {"species": "SnF(OH)2", "name": "fluorodihydroxotin", "formula": "H2FO2Sn", "spin": "doublet", "⟨S²⟩_in_ωB97M-V": 0.756, "starts_relaxed": {"by the learned potential": 32, "by DFT, until clearly higher": 4}, "in_PBE0-D3(BJ)": {"bonds_to_the_centre": [{"ligand": "F", "count": 1, "distances_Å": {"Sn–F": 1.936}, "bond_order": 0.6, "relaxed_force_constant_N_per_m": 329, "ligand's_intrinsic_charge_e": -0.6}, {"ligand": "OH", "count": 2, "distances_Å": {"Sn–O": 1.962}, "bond_order": 0.84, "relaxed_force_constant_N_per_m": 283, "ligand's_intrinsic_charge_e": -0.43}], "angles_degrees": {"F–Sn–O": [107], "O–Sn–O": [103]}, "centre's_charge_e": {"intrinsic": 1.47, "Bader": 1.88}, "centre's_intrinsic_spin_population": 0.59, "dipole_moment_D": 2.39, "highest_filled_level_eV": -7.43, "orbital_gap_eV": 3.02, "zero_point_energy_kJ_per_mol": 71.7, "entropy_at_298_K_J_per_mol_K": 350, "strongest_harmonic_infrared_bands_[cm⁻¹,km/mol]": [[220, 150], [584, 75], [609, 110], [856, 103], [3881, 202]], "atoms_Å": "Sn 0.000 0.000 0.000; F 1.244 1.476 -0.149; O 0.250 -0.776 1.784; H 0.247 -0.117 2.484; O 0.661 -1.409 -1.193; H 0.902 -1.078 -2.063"}}, {"species": "F", "name": "fluorine atom", "formula": "F", "smiles": "[F]", "spin": "doublet", "⟨S²⟩_in_ωB97M-V": 0.752}], "run_times": ["search over shapes, conformers and spins, with the learned potential OrbMol-v2, 2 runs (6 to 7 atoms): 34 to 38 s each on 4 vCPUs (AMD EPYC).", "PBE0-D3(BJ) relaxations and vibrations, in the DFT code, 3 runs (1 to 7 atoms): 4 to 299 s each on 4 vCPUs (AMD EPYC).", "single points in four functionals, with PBE0's charges and bond orders, in the DFT code, 3 runs (1 to 7 atoms): 3 to 60 s each on 4 vCPUs (AMD EPYC).", "PBE0 single points without and with spin–orbit coupling, in the DFT code, 3 runs (2 to 7 atoms): 3 to 26 s each on 4 vCPUs (AMD EPYC).", "CCSD(T) in a triple-zeta basis, and MP2 in a quadruple-zeta one, in the DFT code, 2 runs (6 to 7 atoms): 38 to 62 s each on 8 vCPUs (AMD EPYC).", "CCSD(T) in a triple-zeta basis, and MP2 in a quadruple-zeta one, in the DFT code (1 atoms): 4 s on 4 vCPUs (AMD EPYC).", "PBE0-D3(BJ) single points of the two unrelaxed fragments, in the DFT code (6 atoms): 6 s on 4 vCPUs (AMD EPYC)."]}